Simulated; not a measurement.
{"formula": "Cu3Co4ZrO12", "space_group": "Im-3", "property": "magnetic moments under pressure", "method": {"name": "r²SCAN+U (U = 2.3 eV on Co), from cells of slightly less and more volume with the shape and atoms relaxed, at 0 K", "program": "dft", "known_error": "In our tests of r²SCAN on three strongly magnetic metals, the net moment's fall with pressure was within 12% of the measured one in two of them, but three times too small in YFe₂, and in 29 crystals whose d ln m/d ln V was 1 or more, another meta-GGA found no magnetic order in half, and typically differed by a factor of two in the rest."}, "notes": ["The remaining notes are on the crystal's structure and ground state.", "r²SCAN binds monovalent Cu in oxides too weakly against divalent Cu and the metal, by about 0.1 eV for each Cu atom in our test against measurement. So it makes Cu₂O unstable against CuO and Cu, though the real one is stable.", "r²SCAN+U can choose the wrong magnetic order, or give one to a crystal that really has none."], "caution": "The crystal's structure or ground state is in some doubt; see the notes after the results.", "values": {"log_moment_slope_with_log_volume": 6.16, "hydrostatic_bulk_modulus_GPa": 251}, "structure": {"cell": {"a": 7.072}, "sites": [["Cu", "6b", 0, 0.5, 0.5], ["Co", "8c", 0.25, 0.25, 0.25], ["Zr", "2a", 0, 0, 0], ["O", "24g", 0, 0.1695, 0.2959]], "relaxed_in": "r²SCAN+U (U = 2.3 eV on Co)", "starting_structure": "a calculated one from the Open Quantum Materials Database"}, "ground_state": {"method": "r²SCAN+U", "program": "dft", "energy_above_hull_meV_per_atom": 77, "magnetic_order": "ferromagnetic"}, "notes_on_the_results": {"notes": ["With 2% less and more volume (steps of 0.02 in ln V), and the shape and atoms relaxed, in the same magnetic order, the pressure changes by +5.28 and −4.74 GPa, which is a bulk modulus of 251 GPa.", "The integral of the spin density's size, which is 0.10 μB per atom, changes by −10.53% when squeezed and by +14.13% when stretched, so d ln m/d ln V is 6.16. The net moment doesn't change.", "The remaining notes are on the crystal's structure and ground state.", "One compound that might be among its lowest competing phases, Cu₅Co₁₉O₃₂ (structure by analogy, space group R3m, with 56 atoms in its primitive cell), went uncalculated, so the energy above the hull may be too low.", "The ground state's Fermi level lies about 0.3 eV above a gap of about 0.8 eV, with 1 electron between them for every 20 atoms.", "The crystal comes out as a metal with its U, which suits insulators: a U favours moments, and an order of charges or orbitals that would open a gap can be missed."]}, "run_times": {"this_property": ["r²SCAN+U relaxation in a fixed cell, 3 runs (20 atoms, 8×8×8 k-mesh, spin-polarised): from 17 s (1 step) to 33 s (3 steps) on 16 vCPUs (Intel Xeon), summing to 73 s."]}}